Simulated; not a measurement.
{"formula": "Ag2SnTe2", "space_group": "Pm", "property": "Mössbauer parameters", "of": {"nucleus": "119Sn"}, "method": {"name": "r²SCAN+rVV10", "program": "dft", "known_error": "In our tests its isomer shifts missed 27 measured ones by 0.12 mm/s on average, and its splittings were typically a quarter off, and too large for tin(II)."}, "notes": ["The parameters are for atoms at rest. Velocities are for the γ ray of 23.87 keV. The splitting has the sign of eQVzz, for the excited level's tabulated quadrupole moment Q of −132 mb (Stone, IAEA, INDC(NDS)-0833, 2021).", "The isomer shift is against CaSnO₃ or SnO₂, from the density at the nucleus by a straight line that is fitted to the measured shifts of 27 sites. How well it ranks similar crystals hasn't been tested.", "Spin–orbit coupling is left out, which can move the gradients at and beside Sn and Te. In our tests it moved some heavy elements' by next to nothing, and Bi's in Bi₂Se₃ by over half.", "The remaining notes are on the crystal's structure and ground state.", "The ground state's two gaps alone don't show whether spin–orbit coupling has inverted the bands.", "r²SCAN+rVV10 puts Cu's and Ag's filled d levels too high, so such a compound's gap is typically 0.6 to 1.1 eV too narrow, and can close.", "With spin–orbit coupling a gap in r²SCAN+rVV10 is usually too narrow, unless the bands are inverted, so it needn't be nearer the real one than the gap without."], "structure": {"cell": {"a": 4.322, "b": 4.471, "c": 7.484, "beta": 106.1}, "sites": [["Ag", "1a", 0, 0, 0], ["Ag", "1b", 0.4829, 0.5, 0.9657], ["Sn", "1a", 0.7437, 0, 0.4204], ["Te", "1a", 0.3459, 0, 0.7318], ["Te", "1b", 0.081, 0.5, 0.2558]], "relaxed_in": "r²SCAN+rVV10", "starting_structure": "a calculated one from the Alexandria database"}, "values": {"sites": {"Sn": {"isomer_shift_mm_per_s": 3.55, "quadrupole_splitting_mm_per_s": 0.61, "Vzz_1e21_V_per_m2": -7.33, "asymmetry": 0.25, "Vzz_axis": "at 22° to its shortest bond (to Te)"}}}, "ground_state": {"method": "r²SCAN+rVV10", "program": "dft", "energy_above_hull_meV_per_atom": 91, "magnetic_order": "none"}, "notes_on_the_results": {"notes": ["By Löwdin's projections, Sn's valence shell holds 1.90 s and 1.91 p electrons, of which the p orbital along the axis of Vzz holds 0.69 electrons, and the two across it 0.61 each on average. These counts move charge from anions to cations, so they compare only between sites with like neighbours, and to about 0.03 electron. In our tests an imbalance of under 0.2 electron followed the gradient poorly. In a few test crystals an s electron was worth about +3.6 mm/s of shift, and a p electron −0.4."]}, "run_times": {"this_property": ["r²SCAN+rVV10 single point with electric field gradients (5 atoms, 270 k-points): 22 s on 4 vCPUs (AMD EPYC).", "r²SCAN+rVV10 single point (5 atoms, 270 k-points): 29 s on 4 vCPUs (AMD EPYC).", "Together these used 3.4 vCPU-minutes."]}}